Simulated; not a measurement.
{"step": "N–H → bare N + H in a nearby bond, in a cell of charge +1", "site": "a dangling bond on N, backed by two Si", "place": "1.9 Å into the amorphous SiO₂ from interface 2, Si(001) under nitrided SiO₂", "stack": "nitrided SiO₂ on Si(001)", "series": ["H that leaves one passivated site, to end in a nearby bond (at H146, a dangling bond on N, backed by two Si) in a stack of nitrided SiO₂ on Si(001), by the charge"], "model": "The clean cell has 262 atoms and is 12.2 × 12.2 Å in the plane. It repeats 18 Å of Si and 12 Å of amorphous SiO₂, with no vacuum. In the plane the Si has r²SCAN's lattice constant (a = 5.444 Å). The film is one small, fully bonded network of about 2.3 g/cm³, which stands in for the glass. It has six N atoms near interface 1 and three near interface 2, but its band edges and permittivity are taken as the pure oxide's. The channel's atoms with one, two and three bonds to O or N number 4, 4 and 2 at interface 1, and 4, 6 and 1 at interface 2. The cell is one of 48 networks that were annealed by switching bonds under a model of springs, with five H atoms on chosen sorts of site. The learned potential PET-MAD relaxed the lowest, and r²SCAN chose among eight for a low energy, a clean gap, a small field in the channel and a usual density. The cell was aged until 47 anneals and pushes with PET-MAD proposed nothing that r²SCAN put 0.01 eV lower. r²SCAN then relaxed its atoms and its period. A real interface has many local structures, and this is only one.", "method": "Plane-wave PAW DFT in our DFT code, with waves that fade out about a cutoff of 510 eV and end at 561, the one k-point (¼, ¼, ¼) and 0.01 eV of Gaussian smearing. A model of springs sketched routes for this step, with its possible partners and the sides from which they meet. PET-MAD and another learned potential followed those, and proposed 2 routes. The meta-GGA r²SCAN took a single point at each one's top, and relaxed the ends of each, with all atoms free in a fixed lattice. It ran a climbing-image nudged elastic band of five inner images on 1 of them. The values in the screened hybrid HSE06 and the double range-separated hybrid HISS are single points on r²SCAN's structures. A charge's periodic images are removed by this study's own solution of Komsa and Pasquarello's model for layered dielectrics. A band edge is the bulk's in the same functional, lined up by the potential in its layer. Every functional's start, top and end were solved with a search for lower electronic states. This is one step at one site of one model, and another mechanism can be lower. The energies have no vibrations, tunnelling or temperature.", "known_errors": "Against 10 measured activation energies of H₂'s reaction with dangling bonds and of the H's loss, with zero-point terms, HSE06 was 0.35 eV off on average (16% of their size). That missed our marks, but beat predicting no change between like cases. The others' mean misses were: HISS 0.36 eV (17%), r²SCAN 0.39 eV (18%). At the Si and Ge of a channel, its barriers counted from H₂ in the gas were on average 0.33 eV too low (21%), and its energies to free an H atom 0.48 eV too high (18%). Some of the measured barriers count from H₂ dissolved in the oxide, which could move that first error by 0.1 eV (6%) either way. Those are all in Si, SiGe, SiC or SiO₂, and no other material's, passivant's or step's energy was checked. In 162 cases drawn at random, a wider search from another seed found a top over 0.1 eV lower in r²SCAN for 11, by up to 1.05 eV (65% of its barrier). In 124 cases, VASP's r²SCAN barrier on the same structures differed by 0.01 eV on average (0.9%).", "notes": ["The hybrids' values are single points on r²SCAN's path.", "In HSE06, HISS and r²SCAN throughout the step a carrier stays in the stack's own bands, or on atoms further from the site, so the reacting atoms have another charge than the cell's, and the energies have no correction."], "conventions": "The reaction energy is the end's less the start's. Each is this route's own local minimum, with the reactants or the products side by side, and their lowest form can lie well under it. Atoms keep their numbers in the clean stack, but for added ones and the site's own H, which follow those, and z runs across the layers. Each near atom is given in one periodic image, so a bond may cross the cell's edge. An IAO charge is an atom's charge in our DFT code's intrinsic atomic orbitals. This thin cell's gap is wider than the bulk's, so it can hold a carrier on atoms that it would leave in a thick layer.", "bonds_in_r²SCAN": {"broken": ["Si4–Si17", "N145–H263"], "formed": ["Si4–H263", "Si17–H263"]}, "barrier_eV": {"HSE06": 3.9, "HISS": 4.29, "r²SCAN": 3.65}, "reverse_barrier_eV": {"HSE06": 0.78, "HISS": 1.04, "r²SCAN": 0.68}, "reaction_energy_eV": {"HSE06": 3.13, "HISS": 3.24, "r²SCAN": 2.97}, "agreement_of_the_functionals": {"spread_of_the_barrier": "0.64 eV, or 16% of HSE06's barrier", "all_give_the_reaction_energy_one_sign": true}, "paths": {"r²SCAN": {"distance_along_it_angstrom": [0.0, 1.17, 2.14, 3.19, 4.11, 5.14, 5.97], "uncorrected_energy_eV": [0.0, 0.23, 0.93, 3.65, 3.21, 3.04, 2.97], "lengths_angstrom": {"Si4–Si17": [2.33, 2.34, 2.37, 2.46, 2.87, 3.11, 2.99], "Si4–H263": [3.09, 2.56, 2.34, 1.85, 1.63, 1.59, 1.6], "Si17–H263": [4.38, 3.62, 2.92, 1.83, 1.58, 1.54, 1.56], "N145–H263": [1.01, 1.01, 1.01, 1.89, 2.78, 3.65, 4.27]}}}, "hydrogen's_vibrations_in_r²SCAN": {"moving_atoms_with_all_others_held": ["H263"], "harmonic_modes_per_cm": {"start": [397, 1126, 3435], "top": ["823i", 860, 1114], "end": [581, 909, 2089]}, "zero_point_energy_to_add_eV": {"barrier": {"H": -0.185, "D": -0.131}, "reverse_barrier": {"H": -0.1, "D": -0.07}, "reaction_energy": {"H": -0.086, "D": -0.06}}}, "rates": {"about": "Estimates as (kT/h) exp(−barrier/kT), with any zero-point term above, and with no entropy or tunnelling. They are for atoms that already lie as at that end, so the supply of a reactant isn't in them. A barrier under 0.15 eV has none, nor has a path with no top between its ends, or an end that is held or that lies over a dip. The isotope ratio is from the harmonic partition functions of the modes above. An error of 0.1 eV is a factor of 18 at 125 °C, and of 6 at 400 °C.", "forward at 125 °C": {"log10_per_second": {"HSE06": -34.1, "HISS": -39.0, "r²SCAN": -30.9}, "spread_in_decades": 8.1, "rate_over_that_with_D_for_every_moving_H": 5.4}, "forward at 400 °C": {"log10_per_second": {"HSE06": -14.7, "HISS": -17.6, "r²SCAN": -12.8}, "spread_in_decades": 4.8, "rate_over_that_with_D_for_every_moving_H": 2.8}, "reverse at 125 °C": {"log10_per_second": {"HSE06": 4.3, "HISS": 1.0, "r²SCAN": 5.6}, "spread_in_decades": 4.6, "rate_over_that_with_D_for_every_moving_H": 2.5}, "reverse at 400 °C": {"log10_per_second": {"HSE06": 8.1, "HISS": 6.1, "r²SCAN": 8.8}, "spread_in_decades": 2.7, "rate_over_that_with_D_for_every_moving_H": 1.8}}, "electrons_in_HSE06": {"gap of Si, eV": 1.13, "start": {"iao_charges": {"H263": 0.33, "N145": -1.07, "Si4": 1.08, "Si17": -0.2}, "hirshfeld_spins": {"Si17": 0.02, "Si4": 0.02, "Si7": 0.01, "Si19": 0.01}}, "top": {"iao_charges": {"H263": 0.12, "N145": -1.14, "Si4": 1.14, "Si17": -0.13}, "hirshfeld_spins": {"Si19": 0.02, "Si8": 0.01, "Si7": 0.01, "Si9": 0.01}}, "end": {"iao_charges": {"H263": -0.15, "N145": -1.23, "Si4": 1.32, "Si17": 0.1}, "hirshfeld_spins": {"Si19": 0.02, "Si8": 0.01, "Si12": 0.01, "Si20": 0.01}}}, "ends_in_r²SCAN": {"start": [{"atom": "H263", "bonds_angstrom": {"N145": 1.013}}, {"atom": "N145", "bonds_angstrom": {"H263": 1.013, "Si167": 1.705, "Si170": 1.707}, "bond_angles_degrees": [114.5, 115.2, 129.8]}, {"atom": "Si4", "bonds_angstrom": {"O188": 1.624, "O242": 1.633, "Si17": 2.333, "Si15": 2.344}, "bond_angles_degrees": [98.6, 105.8, 109.2, 109.4, 110.4, 122.4]}, {"atom": "Si17", "bonds_angstrom": {"Si7": 2.333, "Si4": 2.333, "Si23": 2.337, "Si28": 2.345}, "bond_angles_degrees": [102.2, 103.2, 107.5, 114.0, 114.5, 115.5]}], "end": [{"atom": "H263", "bonds_angstrom": {"Si17": 1.56, "Si4": 1.604}, "bond_angles_degrees": [141.6]}, {"atom": "N145", "bonds_angstrom": {"Si170": 1.625, "Si167": 1.629}, "bond_angles_degrees": [129.7]}, {"atom": "Si4", "bonds_angstrom": {"O188": 1.574, "O242": 1.583, "H263": 1.604, "Si15": 2.308}, "bond_angles_degrees": [91.7, 97.9, 104.3, 107.3, 116.4, 132.7]}, {"atom": "Si17", "bonds_angstrom": {"H263": 1.56, "Si23": 2.331, "Si7": 2.336, "Si28": 2.338}, "bond_angles_degrees": [88.3, 104.7, 107.8, 109.6, 119.6, 121.6]}]}, "near_atoms_in_r²SCAN_angstrom": {"start": {"H263": [0.09, 0.61, -2.27], "Si17": [-0.89, -0.65, 1.81], "Si4": [-1.21, 1.23, 0.46], "N145": [1.06, 0.33, -2.14], "O188": [0.22, 1.9, 0.12], "O242": [-1.83, 0.76, -0.98], "Si170": [1.26, -1.35, -1.87], "O193": [0.12, -2.04, -0.96], "Si7": [-0.63, -2.49, 0.4], "Si9": [1.77, 2.37, 0.35], "Si28": [1.03, -0.07, 3.02], "Si167": [2.22, 1.54, -2.41], "O237": [2.68, -1.56, -1.08], "Si154": [-2.97, 0.12, -1.95], "O217": [-2.32, -1.16, -2.73], "O254": [-2.13, -3.01, -0.02], "O224": [2.36, 2.59, -1.15], "O259": [1.18, -2.14, -3.28], "Si15": [-2.14, 2.99, 1.71], "Si23": [-2.75, -1.22, 3.1], "O257": [3.63, 0.76, -2.5], "O261": [1.88, 2.41, -3.74], "O256": [-0.99, 1.23, -4.74], "Si24": [-3.91, 2.29, 3.05]}, "top, those over 0.1 Å from the start": {"H263": [0.0, 0.0, 0.0], "Si17": [-0.69, -0.62, 1.58], "Si4": [-1.14, 1.42, 0.29], "N145": [0.97, 0.25, -1.6], "O188": [0.17, 2.33, 0.04], "O242": [-1.99, 0.95, -0.99], "Si170": [1.26, -1.39, -1.77], "O193": [0.17, -2.37, -1.03], "Si7": [-0.58, -2.64, 0.36], "Si167": [2.05, 1.4, -2.23], "O237": [2.69, -1.77, -1.01], "O259": [1.24, -1.99, -3.28], "Si23": [-2.68, -1.14, 2.93], "O257": [3.48, 0.65, -2.52], "O261": [1.66, 2.26, -3.59]}, "end, those over 0.1 Å from the start": {"H263": [-1.52, 0.37, 1.37], "Si17": [-0.83, -0.89, 1.99], "Si4": [-1.28, 1.53, 0.29], "N145": [1.05, 0.35, -2.04], "O188": [0.26, 1.84, 0.27], "Si15": [-2.17, 3.12, 1.71], "Si23": [-2.78, -1.3, 3.18], "O257": [3.68, 0.91, -2.49]}}, "run_times": ["r²SCAN relaxation in our DFT code (262 atoms): 54 s on 16 vCPUs (AMD EPYC).", "r²SCAN single point with a search for lower states in our DFT code, 4 runs (262 atoms): 115 to 334 s each on 16 vCPUs (AMD EPYC).", "sketches of the reaction's routes from a model of springs: 3 s on 2 vCPUs (Intel Xeon).", "searches for saddles and their ends with a learned potential, and not DFT (262 atoms): 23 s on one shared H100.", "r²SCAN single point in our DFT code, 2 runs (262 atoms): 83 to 107 s each on 16 vCPUs (AMD EPYC).", "r²SCAN relaxation of a reaction's end in our DFT code, 4 runs (262 atoms): 115 to 318 s each on 16 vCPUs (AMD EPYC, Intel Xeon).", "search of the reaction's routes with the learned potential PET-MAD (262 atoms): 599 s on 16 vCPUs (AMD EPYC).", "r²SCAN elastic band in our DFT code (262 atoms): 1,324 s on 32 vCPUs (AMD EPYC).", "HSE06 single point with a search for lower states in our DFT code, 3 runs (262 atoms): 1,019 to 1,258 s each on 32 vCPUs (AMD EPYC, AMD EPYC 9755).", "HSE06 single point with a search for lower states in our DFT code (262 atoms): 32 s on one H200.", "HISS single point with a search for lower states in our DFT code, 3 runs (262 atoms): 1,180 to 1,486 s each on 32 vCPUs (AMD EPYC 9755, Intel Xeon).", "HISS single point with a search for lower states in our DFT code (262 atoms): 47 s on one H200.", "r²SCAN displacements of hydrogen in our DFT code, 3 runs (262 atoms): 1,176 to 1,423 s each on 16 vCPUs (Intel Xeon)."]}